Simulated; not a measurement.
{"material": "amorphous La₀.₉Ti₀.₁O₁.₅₅ on GaP", "family": "amorphous insulators on silicon, germanium and other cubic channels", "design": {"channel": "GaP", "host": "La", "guest": "Ti", "share": 0.1, "nitrogen": 0}, "what": "one cell of amorphous La₀.₉Ti₀.₁O₁.₅₅", "formula": "La32Ti4O56", "method": "Quenched from the melt with the learned potential PET-MAD, which also gave the vibrations, and relaxed with its cell in r²SCAN (our DFT code). The gap with vibrations is from one snapshot, so its difference from the gap at rest is noisy. A gap is at Γ. It passes over one filled level for every 20 anions, and up to as many empty ones that are spread over fewer than ten atoms. The optical permittivity is from r²SCAN in VASP.", "check_against_measurements": {"summary": "This method failed its check, against internal photoemission from one group on 12 channels and photoemission from seven groups on silicon. Between channels, a change in the insulator's conduction edge over the channel's valence edge was 0.68 eV off (root mean square), where 0.5 was allowed and predicting no change gives 0.70. A change of insulator was 0.69 eV off for electrons, against 0.64, and 0.87 for holes, against 0.92. Without silica, both were about twice as far off as predicting no change. Against internal photoemission, the conduction edges of insulators other than silica lay 0.5 eV too low on silicon, on average, and 0.5 eV too high on germanium. Barriers for holes were 0.7 eV too high on average, and Al₂O₃'s and HfO₂'s on silicon 0.9 to 2.3 eV too high. Nine of the alloy channels weren't compared, SiGe among them. The channel's gap, which the barrier for electrons subtracts, is unchecked, as are the density, the permittivity and the bonds.", "properties": {}}, "caveats": ["By our own rule, a cell is partly crystallised if its cations' strongest Bragg peak is over half a perfect crystal's. Glassy ones have 0.15 to 0.4 of it, and some lie between.", "The hybrid's gaps of these glasses can miss those of real films by about 2 eV either way. Silica's is 9.9 eV against a measured 8.9 (Afanas'ev and Stesmans, 2000)."], "quench_ps": 13.8, "partly_crystallised": false, "density_g_cm3": 5.676, "optical_permittivity_zz": 4.127, "gap_ev": {"r2scan": 3.695, "hse06": 4.67, "dielectric_dependent_pbe0": 5.35, "dielectric_dependent_pbe0_with_vibrations": 4.93}, "cations": {"La": {"anions_around": 6.312, "median_bond_angstrom": 2.457}, "Ti": {"anions_around": 4.25, "median_bond_angstrom": 1.826}}, "largest_force_left_ev_angstrom": 0.044, "structure_from_learned_potential": {"lattice_angstrom": [[11.71, 0.0, 0.0], [0.0, 11.71, 0.0], [0.0, 0.0, 11.71]], "sites_fractional": [["O", 0.7021, 0.6859, 0.0292], ["La", 0.733, 0.887, 0.0266], ["O", 0.7202, 0.8641, 0.229], ["O", 0.1548, 0.8482, 0.2853], ["O", 0.1124, 0.2727, 0.5176], ["O", 0.302, 0.528, 0.5567], ["O", 0.3298, 0.6721, 0.7535], ["La", 0.783, 0.6577, 0.213], ["La", 0.8772, 0.6454, 0.8967], ["La", 0.4866, 0.1502, 0.433], ["O", 0.7667, 0.8101, 0.827], ["O", 0.9376, 0.9661, 0.0171], ["Ti", 0.2758, 0.0491, 0.9161], ["La", 0.0435, 0.5161, 0.1973], ["O", 0.3369, 0.0241, 0.512], ["O", 0.7082, 0.5234, 0.8506], ["O", 0.8756, 0.4792, 0.2968], ["La", 0.0773, 0.8253, 0.1088], ["O", 0.0206, 0.1786, 0.7304], ["La", 0.2757, 0.6829, 0.3448], ["Ti", 0.9761, 0.0984, 0.0901], ["O", 0.6918, 0.0729, 0.9587], ["O", 0.2117, 0.1939, 0.9187], ["O", 0.2043, 0.6731, 0.1265], ["O", 0.1384, 0.5496, 0.3661], ["La", 0.4026, 0.8279, 0.0819], ["O", 0.8547, 0.9539, 0.4944], ["O", 0.1909, 0.7768, 0.5338], ["La", 0.2611, 0.0103, 0.3219], ["O", 0.5431, 0.8483, 0.7078], ["La", 0.9232, 0.3127, 0.6043], ["La", 0.592, 0.2068, 0.0764], ["La", 0.0168, 0.8502, 0.4494], ["O", 0.4311, 0.7259, 0.4737], ["O", 0.8803, 0.1278, 0.2047], ["O", 0.2633, 0.4401, 0.7923], ["La", 0.4029, 0.3017, 0.8634], ["O", 0.4632, 0.2007, 0.7069], ["La", 0.533, 0.5418, 0.4772], ["O", 0.5018, 0.4849, 0.6981], ["O", 0.1029, 0.0418, 0.4562], ["La", 0.857, 0.591, 0.491], ["O", 0.9394, 0.7358, 0.6043], ["O", 0.6048, 0.9854, 0.4592], ["La", 0.4997, 0.5218, 0.1533], ["O", 0.5433, 0.8679, 0.9547], ["La", 0.853, 0.1019, 0.8297], ["O", 0.4178, 0.102, 0.9588], ["O", 0.1128, 0.0975, 0.1705], ["O", 0.6843, 0.7003, 0.5009], ["O", 0.8507, 0.2207, 0.4334], ["La", 0.2391, 0.5916, 0.9493], ["La", 0.7266, 0.3524, 0.3382], ["O", 0.6357, 0.5356, 0.304], ["O", 0.5469, 0.3298, 0.4802], ["O", 0.2334, 0.931, 0.0102], ["O", 0.7074, 0.08, 0.7051], ["La", 0.5459, 0.0258, 0.8064], ["Ti", 0.7484, 0.3957, 0.9235], ["O", 0.4351, 0.6324, 0.9871], ["O", 0.32, 0.2077, 0.3158], ["La", 0.0495, 0.3427, 0.8776], ["O", 0.0768, 0.6534, 0.8546], ["La", 0.5754, 0.6915, 0.854], ["O", 0.4296, 0.9438, 0.2488], ["La", 0.559, 0.8216, 0.3535], ["Ti", 0.354, 0.5291, 0.6982], ["O", 0.3887, 0.4999, 0.3209], ["La", 0.1081, 0.641, 0.6583], ["O", 0.7522, 0.4234, 0.5387], ["La", 0.7621, 0.0367, 0.3476], ["La", 0.7373, 0.8615, 0.6218], ["O", 0.4561, 0.7061, 0.222], ["O", 0.4251, 0.3379, 0.068], ["La", 0.2483, 0.3901, 0.4141], ["O", 0.1206, 0.3393, 0.2577], ["O", 0.8984, 0.4501, 0.9564], ["O", 0.9586, 0.2051, 0.9823], ["O", 0.2911, 0.9977, 0.7718], ["O", 0.6025, 0.3028, 0.8818], ["La", 0.1817, 0.116, 0.6196], ["O", 0.156, 0.4231, 0.0295], ["O", 0.9231, 0.7149, 0.3389], ["O", 0.9888, 0.4889, 0.6341], ["La", 0.0248, 0.1917, 0.3487], ["La", 0.3614, 0.8453, 0.6182], ["La", 0.6315, 0.3109, 0.6745], ["O", 0.694, 0.3773, 0.0774], ["O", 0.6233, 0.1818, 0.2781], ["O", 0.8171, 0.3017, 0.7954], ["O", 0.9432, 0.6806, 0.0855], ["La", 0.2462, 0.265, 0.1265]]}, "structure_after_r2scan": {"lattice_angstrom": [[12.066, 0.004, 0.099], [0.004, 11.695, 0.08], [0.099, 0.08, 11.471]], "sites_fractional": [["O", 0.6535, 0.6594, 0.052], ["La", 0.7425, 0.8639, 0.0308], ["O", 0.7068, 0.9001, 0.2205], ["O", 0.1537, 0.8555, 0.2828], ["O", 0.1143, 0.278, 0.5263], ["O", 0.32, 0.5197, 0.5633], ["O", 0.3222, 0.6766, 0.7473], ["La", 0.7981, 0.5693, 0.1321], ["La", 0.8965, 0.6339, 0.8319], ["La", 0.4883, 0.1527, 0.4604], ["O", 0.7555, 0.7738, 0.8114], ["O", 0.9403, 0.974, 0.0224], ["Ti", 0.2658, 0.0466, 0.919], ["La", 0.0603, 0.5209, 0.2276], ["O", 0.3292, 0.0338, 0.5152], ["O", 0.7063, 0.5116, 0.8372], ["O", 0.8853, 0.46, 0.2965], ["La", 0.0526, 0.8121, 0.1133], ["O", 0.0112, 0.1771, 0.7357], ["La", 0.278, 0.6923, 0.3418], ["Ti", 0.9814, 0.1033, 0.0979], ["O", 0.694, 0.0694, 0.9699], ["O", 0.2131, 0.1967, 0.9233], ["O", 0.182, 0.6662, 0.1324], ["O", 0.145, 0.554, 0.4048], ["La", 0.4013, 0.8421, 0.0727], ["O", 0.8472, 0.909, 0.4738], ["O", 0.1888, 0.7818, 0.5361], ["La", 0.2579, 0.0194, 0.3216], ["O", 0.5328, 0.8524, 0.7129], ["La", 0.9275, 0.3263, 0.6154], ["La", 0.5939, 0.2048, 0.0874], ["La", 0.0225, 0.8401, 0.4413], ["O", 0.4231, 0.7403, 0.4675], ["O", 0.8905, 0.1267, 0.2192], ["O", 0.2908, 0.4416, 0.8064], ["La", 0.407, 0.2861, 0.8631], ["O", 0.4855, 0.2053, 0.6938], ["La", 0.5257, 0.5565, 0.4649], ["O", 0.5173, 0.519, 0.6961], ["O", 0.0881, 0.0399, 0.4558], ["La", 0.8311, 0.6159, 0.4416], ["O", 0.9484, 0.6874, 0.5849], ["O", 0.6, 0.9865, 0.466], ["La", 0.5019, 0.5363, 0.143], ["O", 0.5552, 0.8661, 0.9585], ["La", 0.8547, 0.1, 0.8423], ["O", 0.409, 0.0844, 0.9587], ["O", 0.1159, 0.1171, 0.1751], ["O", 0.6657, 0.7067, 0.4857], ["O", 0.8487, 0.2192, 0.4504], ["La", 0.2315, 0.6, 0.9461], ["La", 0.7245, 0.3497, 0.3529], ["O", 0.6484, 0.5376, 0.2977], ["O", 0.5589, 0.3462, 0.4856], ["O", 0.2229, 0.9287, 0.0143], ["O", 0.7252, 0.0384, 0.7165], ["La", 0.5589, 0.0246, 0.8177], ["Ti", 0.748, 0.3909, 0.9208], ["O", 0.4199, 0.64, 0.9813], ["O", 0.3327, 0.2129, 0.3241], ["La", 0.0524, 0.347, 0.8887], ["O", 0.0868, 0.6657, 0.8347], ["La", 0.5763, 0.6865, 0.8535], ["O", 0.4188, 0.9479, 0.2445], ["La", 0.5585, 0.8304, 0.3371], ["Ti", 0.3682, 0.5372, 0.7067], ["O", 0.3869, 0.5061, 0.318], ["La", 0.1233, 0.6155, 0.632], ["O", 0.7724, 0.4429, 0.5437], ["La", 0.7624, 0.0408, 0.3548], ["La", 0.7171, 0.8602, 0.6186], ["O", 0.4459, 0.7133, 0.2178], ["O", 0.4306, 0.3317, 0.065], ["La", 0.2635, 0.3836, 0.4242], ["O", 0.1374, 0.3471, 0.2759], ["O", 0.8852, 0.4634, 0.9655], ["O", 0.9504, 0.2123, 0.9934], ["O", 0.2734, 0.0006, 0.7702], ["O", 0.6042, 0.2995, 0.8876], ["La", 0.1631, 0.1092, 0.6247], ["O", 0.1542, 0.4295, 0.039], ["O", 0.9524, 0.704, 0.2839], ["O", 0.0124, 0.462, 0.7232], ["La", 0.0209, 0.2039, 0.3563], ["La", 0.3572, 0.8523, 0.6218], ["La", 0.6347, 0.35, 0.6784], ["O", 0.6972, 0.3827, 0.0834], ["O", 0.6252, 0.1858, 0.2898], ["O", 0.8116, 0.2999, 0.7966], ["O", 0.8976, 0.7154, 0.0273], ["La", 0.2529, 0.2752, 0.1312]]}, "run_times": ["r²SCAN and HSE06 on the channel's crystal in our DFT code (8 atoms): 15 s on 16 vCPUs (AMD EPYC).", "melt, quench and vibrations of the glass with PET-MAD, 6 runs (92 atoms): 1,781 to 1,910 s each on 4 vCPUs (AMD EPYC).", "r²SCAN relaxation of the glass in our DFT code, 6 runs (92 atoms): 167 to 620 s each on 16 vCPUs (AMD EPYC).", "levels of the glass in our DFT code, once with HSE06 and twice with dielectric-dependent PBE0, 6 runs (92 atoms): 241 to 458 s each on 16 vCPUs (AMD EPYC, Intel Xeon).", "melt and quench of the insulator on the channel with PET-MAD, 10 runs (207 atoms): 588 to 1,758 s each on 16 vCPUs (AMD EPYC, Intel Xeon).", "r²SCAN relaxation of the stack in our DFT code, 10 runs (207 atoms): 202 to 767 s each on 16 vCPUs (AMD EPYC, Intel Xeon)."]}